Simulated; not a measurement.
{"formula": "Zn3GaO4", "space_group": "I-42m", "property": "orbital make-up of the electronic states", "method": {"name": "r²SCAN, with Löwdin's projections of the states", "program": "our DFT code", "known_error": "In our tests on 61 crystals, our DFT code and VASP agreed within 0.05 eV on a centre and 1 point on a share nine times in ten, but another choice of orbitals often changes a share by 10 to 60% of itself, and typically moves a centre by 0.1 eV, or by 0.3 for an early metal's d and 0.7 for a metal's p."}, "notes": ["Our DFT code projects the states on free atoms' orbitals, made orthogonal by Löwdin's method, and our own script averages over energy, so counts and shares are approximate.", "A shell's centre is the mean energy of the middle 80% of its filled states, over all its element's atoms, and its marks are the means around their 10% and 90% points. Its count includes its share of the bonds, so a formally empty shell has one too.", "What a shell has below the lowest energy that is counted, as in the 2s bands of N, O and F, is left out, so its count can be short.", "In our tests against measurement (in arXiv:1505.05245 and arXiv:2007.11150), r²SCAN put the d states of Zn and Cd 1.6 to 3.2 eV too high.", "Energies are from the Fermi level, and states are counted down to −12 eV, or −17 for Zn 3d and Ga 4s. A shell may have gaps between its marks, so its centre is a mean and needn't be a level. Weight in a distant band can pull a mark far out, and the centre too.", "Densities of states are of both spins, and are converged to about 5%, except beside narrow peaks and in dips. Those at the Fermi level are averaged over about 0.1 eV, so beside a steep edge they take in its tail."], "caution": "Some of these results are doubtful; see the notes after them.", "values": {"filled_shells": {"Zn 3d": {"electrons_per_atom": 9.9, "centre_eV": -8.45, "lower_mark_eV": -9.4, "upper_mark_eV": -6.4}, "Ga 4s": {"electrons_per_atom": 0.6, "centre_eV": -8.56, "lower_mark_eV": -10.4, "upper_mark_eV": -0.9}, "Ga 4p": {"electrons_per_atom": 0.9, "centre_eV": -7.88, "lower_mark_eV": -9.6, "upper_mark_eV": -4.3}, "O 2p": {"electrons_per_atom": 5.2, "centre_eV": -6.99, "lower_mark_eV": -9.6, "upper_mark_eV": -4.9}}, "states_at_the_fermi_level_per_eV_per_atom": 0.098, "mean_states_per_eV_per_atom_in_ranges_from_the_fermi_level": {"−1.5 to 0 eV": 0.065, "−0.3 to 0 eV": 0.092, "0 to 0.3 eV": 0.11, "0 to 1.5 eV": 0.17}, "shares_at_the_fermi_level_percent": {"O 2p": 24, "Ga 4s": 14, "Ga 4p": 9, "the rest": 53}, "states_at_the_fermi_level_per_eV_per_atom_of_its_element": {"Zn 3d": 0.001, "Ga 4s": 0.11, "Ga 4p": 0.068, "O 2p": 0.047}}, "structure": {"cell": {"a": 4.597, "c": 9.18}, "sites": [["Zn", "2a", 0, 0, 0], ["Zn", "4d", 0, 0.5, 0.25], ["Ga", "2b", 0, 0, 0.5], ["O", "8i", 0.238, 0.238, 0.3801]], "relaxed_in": "r²SCAN", "starting_structure": "a calculated one from the Alexandria database"}, "ground_state": {"method": "r²SCAN", "program": "our DFT code", "energy_above_hull_meV_per_atom": 132, "magnetic_order": "none"}, "notes_on_the_results": {"notes": ["Within 1.5 eV of the Fermi level the density of states, per eV and atom and averaged over about 0.1 eV, is highest (0.31) at the upper end of that range. Within 1.5 eV of the Fermi level it is lowest (0.037) at the lower end of that range.", "The rest of the states lies in shells that aren't named, such as most elements' outer s, or in no orbital, as between the atoms. At the Fermi level it is so large that the named shells are a poor description. Most metals' empty p shells aren't projected on, so their neighbours' counts and shares take in part of that weight."]}, "run_times": {"this_property": ["Our DFT code, r²SCAN single point with density of states (8 atoms, 9×9×9 k-mesh, 16×16×16 k-mesh for the density of states): 16 s on 16 vCPUs (AMD EPYC)."]}}